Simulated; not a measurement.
{"formula": "CdBeSe2", "space_group": "Pna2_1", "property": "point defect", "of": {"defect": "Ni on Cd's site"}, "method": {"name": "HSE06 supercell at one k-point, with the atoms held where r²SCAN left them after a search in PBEsol, and corrected for its size", "program": "VASP 6.6.1, with our DFT code for the band gap and the permittivities, and pydefect 0.10.1 for the correction", "known_error": "Twelve levels of V to Ni in five semiconductors, none an oxide or halide, lay 0.2 eV too near the valence band on average and up to 0.75."}, "notes": ["Charges from +4 to −2 were calculated, in a supercell of 64 atoms whose images lie 12.4 Å apart. There, at one mean-value k-point, away from Γ, VASP relaxed 33 defect structures with PBEsol, and then, with r²SCAN, the best at each charge that the defect held. A relaxation stops, often at its first step in the second functional, once it is predicted to gain under 4 meV more in the first or 8 meV in the second, and that gain is counted. One that runs out of steps may have up to 50 meV left. The size correction (after Kumagai and Oba) uses a static permittivity of 9.0 to 9.7 by axis.", "Where Ni has a partly filled d or f shell, its levels are less sure, since its structures and spins come from semilocal functionals, and a hybrid too can misplace such a shell.", "An electron that might trap itself beside it wasn't sought. Only the nearest neighbours are listed, so longer bonds may be left out.", "The remaining notes are on the crystal's structure and ground state.", "The gap in r²SCAN is typically 20 to 30% too narrow, by our tests."], "caution": "Some of these results are doubtful; see the notes after them.", "values": {"host_band_gap_eV": 2.81, "stable_charges": [0, -1], "transition_levels": [{"charges": "0/-1", "above_valence_band_eV": 1.81, "below_conduction_band_eV": 1.0}]}, "structure": {"cell": {"a": 6.785, "b": 8.032, "c": 6.525}, "sites": [["Cd", "4a", 0.0887, 0.1227, 0], ["Be", "4a", 0.0719, 0.6258, 0.0014], ["Se", "4a", 0.0534, 0.5982, 0.6575], ["Se", "4a", 0.109, 0.1518, 0.5961]], "relaxed_in": "r²SCAN", "starting_structure": "a calculated one from the Alexandria database"}, "ground_state": {"method": "r²SCAN", "program": "our DFT code", "energy_above_hull_meV_per_atom": 26, "magnetic_order": "none"}, "notes_on_the_results": {"notes": ["VASP then ran HSE06 on six of the defect's structures and on the perfect cell, with the atoms held. Those are the states that were stable in r²SCAN or might become so, with any other spin that lay lowest in PBEsol but that neither of the two could hold, and the hybrid hasn't tested any other charge. The valence-band top is the perfect cell's highest level, moved by r²SCAN's step from its k-point to the true top, and the gap of 2.8 eV is HSE06's by our DFT code.", "As the Fermi level rises through the gap, the defect's charge goes from 0 to −1. (0/−1) lies 1.81 eV above the valence-band top and 1.00 eV below the conduction-band bottom. No positive state was found to be stable in the gap (though the crossing (+1/0) lies only 0.22 eV inside the valence band).", "Counting from the valence-band top, the study from r²SCAN's energies, in the same gap, has (+1/0) at 0.18 eV; (0/−1) at 1.89 eV.", "At a charge of 0, with two unpaired electrons and 88% of the atoms' spin on one Ni, it has 4 Se at 2.43 to 2.50 Å, where Cd had 4 Se at 2.65 Å. At a charge of −1, with one unpaired electron and 97% of the atoms' spin on one Ni, it has 4 Se at 2.44 to 2.49 Å, where Cd had 4 Se at 2.65 Å.", "In HSE06 some of the charge is in a band at a charge of +4 and +2, so those are left out.", "HSE06 often makes so wide a gap too narrow, by a few tenths of an eV or, in the widest, by over 2 eV, so levels may lie further from one edge or both than is given, and one just inside the true gap may be missed."]}, "run_times": {"this_property": ["Our DFT code, r²SCAN single point (16 atoms, 36 k-points): 16 s on 4 vCPUs (AMD EPYC).", "Our DFT code, HSE06 single point (16 atoms, 36 k-points): 1.8 min on 16 vCPUs (AMD EPYC).", "Our DFT code, r²SCAN single point with band energies (16 atoms, 54 k-points, bands at 4 k-points): 22 s on 4 vCPUs (AMD EPYC).", "Our DFT code, r²SCAN DFPT Γ-point phonons, permittivity and Born charges with their ground state (16 atoms, 48 k-points, further k-points of its own for the field's response): 2.9 min on 16 vCPUs (AMD EPYC).", "pydefect, finite-size charge corrections, 40 runs: 2 to 3 s each on 4 vCPUs, summing to 85 s.", "Its runs, timed or not, include those on the perfect crystal, and the semilocal search for the defect's structures."]}}